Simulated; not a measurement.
{"formula": "Gd2Fe17C3", "space_group": "R-3m", "property": "plasma frequency and Fermi velocity", "method": {"name": "r²SCAN", "program": "The DFT code and BoltzTraP2 26.3.1", "known_error": "In our tests on 28 metals, its plasma frequencies missed the measured ones by 13% in the median and were mostly too high, most of all in the magnets Fe and FeSn, at 1.7 and 2.6 times the measured."}, "notes": ["BoltzTraP2 interpolated the bands from 663 irreducible k-points. The sums over the Fermi surface are at 300 K, without spin–orbit coupling. The plasma frequency is Drude's, unscreened. All electrons are taken to have one mean free path λ, which isn't calculated. Correlations that make electrons heavier are left out.", "These are the figures of the magnetic order that is given, and can change much with that order.", "The remaining notes are on the crystal's structure and ground state.", "r²SCAN puts the magnetic metals Cr, Fe and Co too low in energy beside many of their compounds, so one that has been made can seem unstable, most of all where that element is among its competing phases.", "r²SCAN can give a metal moments that are too large, or that the real one lacks, and can choose the wrong order."], "structure": {"cell": {"a": 8.737, "c": 12.545}, "sites": [["Gd", "6c", 0, 0, 0.3415], ["Fe", "6c", 0, 0, 0.0958], ["Fe", "9d", 0.5, 0, 0.5], ["Fe", "18f", 0.2835, 0, 0], ["Fe", "18h", 0.1623, 0.8377, 0.1795], ["C", "9e", 0.5, 0, 0]], "relaxed_in": "r²SCAN", "starting_structure": "a calculated one from the Materials Project"}, "values": {"plasma_frequency_eV": 2.2, "rms_fermi_velocity_1e5_m_per_s": 2.1, "resistivity_times_mean_free_path_1e-16_ohm_m2": 23.8, "lowest_plasma_frequency_eV": 2.11, "highest_plasma_frequency_eV": 2.37, "resistivity_times_mean_free_path_along_best_axis_1e-16_ohm_m2": 21.5, "resistivity_times_mean_free_path_along_worst_axis_1e-16_ohm_m2": 25.2, "spin_polarisation_of_current_percent": 48}, "ground_state": {"method": "r²SCAN", "program": "dft", "energy_above_hull_meV_per_atom": 37, "magnetic_order": "ferrimagnetic"}, "notes_on_the_results": {"notes": ["The plasma frequency is 2.11 eV in the ab plane and 2.37 along c, with a root mean square of 2.20.", "The resistivity times λ is 25.2 × 10⁻¹⁶ Ω m² in the ab plane and 21.5 along c, with a harmonic mean of 23.8.", "The mean plasma frequency is 1.89 eV for the majority spin and 1.12 eV for the minority spin, which add in squares. In these sums the two spins have 0.34 and 0.18 states per eV and atom, with root-mean-square velocities of 2.24 and 1.81 × 10⁵ m/s. With one relaxation time, the current's spin polarisation is 48%, in favour of the majority spin."]}, "run_times": {"this_property": ["r²SCAN single point with band energies, 13 runs (22 atoms, 400 k-points, spin-polarised): from 52 s (bands at 44 k-points) to 1.8 min (bands at 160 k-points) on 16 vCPUs (AMD EPYC), summing to 19 min.", "BoltzTraP2, band interpolation and Boltzmann transport, 4 runs (22 atoms, 18 bands): from 5 s (44 irreducible k-points) to 9 s (663 irreducible k-points) on 4 vCPUs (Intel Xeon), summing to 26 s.", "Together these used 5.0 vCPU-hours."]}}